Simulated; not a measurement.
{"formula": "WCoIr2", "space_group": "Amm2", "property": "plasma frequency and Fermi velocity", "method": {"name": "r²SCAN", "program": "The DFT code and BoltzTraP2 26.3.1", "known_error": "In our tests on 28 metals, its plasma frequencies missed the measured ones by 13% in the median and were mostly too high, most of all in the magnets Fe and FeSn, at 1.7 and 2.6 times the measured."}, "notes": ["BoltzTraP2 interpolated the bands from 416 irreducible k-points. The sums over the Fermi surface are at 300 K, without spin–orbit coupling. The plasma frequency is Drude's, unscreened. All electrons are taken to have one mean free path λ, which isn't calculated. Correlations that make electrons heavier are left out.", "These are the figures of the magnetic order that is given, and can change much with that order.", "The remaining notes are on the crystal's structure and ground state.", "r²SCAN puts the magnetic metals Cr, Fe and Co too low in energy beside many of their compounds, so one that has been made can seem unstable, most of all where that element is among its competing phases.", "r²SCAN can give a metal moments that are too large, or that the real one lacks, and can choose the wrong order."], "structure": {"cell": {"a": 4.315, "b": 5.438, "c": 9.352}, "sites": [["W", "2a", 0, 0, 0], ["W", "2b", 0.5, 0, 0.3301], ["Co", "4d", 0, 0.2468, 0.2488], ["Ir", "2a", 0, 0, 0.4978], ["Ir", "2b", 0.5, 0, 0.8337], ["Ir", "4e", 0.5, 0.2498, 0.5896]], "relaxed_in": "r²SCAN", "starting_structure": "a calculated one from the Open Quantum Materials Database"}, "values": {"plasma_frequency_eV": 2.66, "rms_fermi_velocity_1e5_m_per_s": 2.67, "resistivity_times_mean_free_path_1e-16_ohm_m2": 21.4, "lowest_plasma_frequency_eV": 2.0, "highest_plasma_frequency_eV": 3.24, "resistivity_times_mean_free_path_along_best_axis_1e-16_ohm_m2": 14.8, "resistivity_times_mean_free_path_along_worst_axis_1e-16_ohm_m2": 41.3}, "ground_state": {"method": "r²SCAN", "program": "dft", "energy_above_hull_meV_per_atom": 36, "magnetic_order": "antiferromagnetic"}, "notes_on_the_results": {"notes": ["The plasma frequency is 3.24 eV along b, 2.58 along a and 2.00 along c, with a root mean square of 2.66. On their own k-mesh, these sums have 0.52 states per eV and atom at the Fermi level.", "The resistivity times λ is 14.8 × 10⁻¹⁶ Ω m² along b, 20.7 along a and 41.3 along c, with a harmonic mean of 21.4."]}, "run_times": {"this_property": ["r²SCAN single point with band energies, 6 runs (16 atoms, 432 k-points, spin-polarised): from 39 s (bands at 72 k-points) to 96 s (bands at 320 k-points) on 16 vCPUs (AMD EPYC), summing to 5.8 min.", "BoltzTraP2, band interpolation and Boltzmann transport, 3 runs (16 atoms, 18 bands): from 4 s (72 irreducible k-points) to 5 s (416 irreducible k-points) on 4 vCPUs (Intel Xeon), summing to 13 s.", "Together these used 94 vCPU-minutes."]}}